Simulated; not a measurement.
{"formula": "MnInAlF6", "space_group": "P312", "property": "relaxed structure and formation energy", "method": {"name": "r²SCAN+U (U = 1.7 eV on Mn)", "program": "dft", "known_error": "On oxides and halides with a U in our tests, it missed measured formation enthalpies by 0.03 eV per atom and volumes by 1% on average. Its competing phases and elements may have used one too. Put on one zero, their energies agreed within 0.13 meV per atom in nine of ten, but about one magnetic run in fifty ended in another state."}, "notes": ["A learned potential took the relaxation's first steps, and DFT finished it. No distortion of lower symmetry was looked for, except any that an order of spins or orbitals brings, so the crystal may be unstable against one.", "The hull is built from a list of measured and predicted phases of these elements, in the same method. Most of those were relaxed by a learned potential and then loosely by DFT, which in a few left the potential's cell as it was.", "The energies of the metals with a U, and of O₂, F₂ and Cl₂, each have a shift that is fitted to measured formation enthalpies.", "In our tests on fluorides of Cr and Co, the method favoured the metal's higher valence by about 0.2 eV per metal atom, which bears on the energy above the hull.", "Our list of phases has no other structure of this formula, so none was compared.", "In our tests on five chlorides and bromides, the gap in r²SCAN with a U was up to 1.5 eV too narrow. We have tested no fluoride, whose gap may be several eV too narrow.", "r²SCAN+U can choose the wrong magnetic order, or give one to a crystal that really has none."], "caution": "Some of these results are doubtful; see the notes after them.", "values": {"formation_energy_eV_per_atom": -3.08, "energy_above_hull_meV_per_atom": 50, "band_gap_eV": 4.0, "gap_is_direct": false, "least_direct_gap_eV": 4.25, "density_g_per_cm3": 3.58, "volume_Å3_per_atom": 16.01, "magnetic_order": "ferromagnetic", "kind_of_order_is_decided_in_this_method": false, "net_moment_μB_per_formula_unit": 5.0, "dimensions_of_bonding": 3, "is_polar": false, "nearest_neighbours_Å": {"Al–F": 1.82, "Mn–F": 2.12, "In–F": 2.77}, "neighbours": {"Mn": "6 F at 2.12 Å", "In": "6 F at 2.77 Å [InF₆ octahedron, angles 79 to 107°]", "Al": "6 F at 1.82 Å [AlF₆ octahedron, angles 85 to 94°]", "F": "1 Al at 1.82 Å, 1 Mn at 2.12 Å (Al–F–Mn 103°) and 1 In at 2.77 Å"}, "shortest_distances_of_other_pairs_Å": {"Mn–Al": 3.08}, "lowest_mixture_of_other_formulas": [{"formula": "AlF3", "space_group": "R-3c", "share_of_atoms": 0.444, "formation_energy_eV_per_atom": -3.886, "structure_is_from": "the Materials Project"}, {"formula": "MnF2", "space_group": "P4_2/mnm", "share_of_atoms": 0.333, "formation_energy_eV_per_atom": -2.953, "structure_is_from": "the Materials Project"}, {"formula": "InF2", "space_group": "C2/c", "share_of_atoms": 0.167, "formation_energy_eV_per_atom": -2.512, "structure_is_from": "Alexandria"}, {"formula": "In", "share_of_atoms": 0.056}], "energy_above_that_mixture_meV_per_atom": 50}, "structure": {"cell": {"a": 5.339, "c": 5.838}, "sites": [["Mn", "1a", 0, 0, 0], ["In", "1d", "1/3", "2/3", 0.5], ["Al", "1e", "2/3", "1/3", 0], ["F", "6l", 0.3758, 0.065, 0.8232]], "relaxed_in": "r²SCAN+U (U = 1.7 eV on Mn)", "before_relaxation": {"source": "a calculated one from the Alexandria database", "space_group": "P312", "cell": {"a": 5.427, "c": 5.872}, "sites": [["Mn", "1a", 0, 0, 0], ["In", "1d", "1/3", "2/3", 0.5], ["Al", "1e", "2/3", "1/3", 0], ["F", "6l", 0.3755, 0.0671, 0.8218]]}}, "notes_on_the_results": {"notes": ["The lowest orders that were compared lie within 1 meV per magnetic atom of each other, so in this method the crystal would order only below about 10 K, if at all, unless other pairs of spins couple more strongly.", "Through its 6 F, Mn shares edges with 3 Al, and corners with 6 In. Through its 6 F, In shares corners with 6 Mn and 6 Al. Through its 6 F, Al shares edges with 3 Mn, and corners with 6 In.", "The formation energy is relative to Mn's fitted energy, tetragonal In, fcc Al and F₂'s fitted energy.", "The magnetic order is undecided, since the lowest states are too close to rank with confidence.", "The gap depends on the order: in r²SCAN+U and on the same k-points, another state, with opposed spins and no net moment, has a gap that is 0.12 eV wider.", "Occupations of the d shells' natural orbitals, out of 1 for each spin, with U = 1.7 eV on Mn: Mn, majority 1.00 × 5 and minority 0.07 × 2, 0.02 × 3.", "The band gap is indirect, from a point near k = (0.33, 0.33, 0.23) to M. Both edges of the gap belong to the majority spin. The least direct gap within one spin lies at a point near k = (0.45, 0.1, 0.09). Here k is in the reciprocal axes of the conventional cell."]}, "run_times": {"relaxation_and_ground_state": ["The learned potential PET-OMat, first guess at the structure, which DFT may not use (9 atoms): 6 s on 4 vCPUs (Intel Xeon).", "r²SCAN+U single point, 7 runs (spin-polarised): from 9 s (9 atoms, 96 k-points, light settings) to 25 s (18 atoms, 48 k-points, light settings) on 4 vCPUs (AMD EPYC), summing to 1.7 min.", "r²SCAN+U relaxation (9 atoms, 81 k-points, spin-polarised, 7 steps): 27 s on 4 vCPUs (AMD EPYC).", "r²SCAN+U relaxation, 3 runs (spin-polarised, 2 steps): from 11 s (9 atoms, 7×7×7 k-mesh) to 16 s (18 atoms, 196 k-points) on 16 vCPUs (AMD EPYC), summing to 40 s.", "r²SCAN+U single point with band energies, 2 runs (9 atoms, 392 k-points, spin-polarised): 11 s (bands at 69 k-points) and 13 s (bands at 42 k-points) on 16 vCPUs (AMD EPYC).", "r²SCAN+U single point with band energies, 2 runs (9 atoms, 392 k-points, spin-polarised): 29 s (bands at 21 k-points) and 33 s (bands at 19 k-points) on 4 vCPUs (AMD EPYC).", "Together these used 30 vCPU-minutes."]}}